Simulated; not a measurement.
{"material": "amorphous SiO₂/largely crystalline HfO₂ with an oxide layer of 75% Ti and 25% Mo", "family": "dipole layers between amorphous silica and largely crystalline hafnia", "design": {"dopant": "Ti", "codopant": "Mo", "share": 25}, "added_cations_1e14_per_cm2": {"Mo": 1.81, "Ti": 5.44}, "method": "Learned potentials made this structure. NEP89 quenched the two films, and PET-MAD relaxed them, and then, with every mass set to 25 u, melted the middle of the stack at 5000 K, held it at 3200 K for 4.5 ps, cooled it to 1400 K in 9 ps and then to 100 K, and relaxed it. r²SCAN at 500 eV (PAW, Γ point, dipole correction) then relaxed it for up to 12 steps, towards 0.12 eV/Å. Atoms tagged 0 stayed where the potentials put them, and those tagged 2 moved as one body. The undoped stacks' and crystalline oxides' values were calculated beforehand in the DFT code, with the same PAW files. A threshold shift is the vacuum step of a blank, which is the same stack with a layer of HfO₂, less this stack's.", "check_against_measurements": "This method missed its check: for six elements, differences between mean shifts were 0.32 V off, where 0.25 was allowed and predicting no change gives 0.44. That supports a large change's direction, and not its size. The other quantities are unchecked. No measured shift was compared for Mo. Measured with Ti alone, in other stacks: about +0.25 V for 1 nm of its oxide (Maeng et al., Applied Physics Letters 96, 082905, 2010).", "limits": "There is no silicon channel, gate metal or fixed charge, and the layer was put at the interface by hand. The potentials have no explicit long-range electrostatics. PET-MAD's energies favour large dipoles more than r²SCAN's do, so it probably exaggerates differences between layers. The slab's free faces can set its gap. The melt's height is fixed by an assumed volume for each oxide, which the added thickness mostly repeats.", "note": "This is one small glass. Its step scatters from glass to glass by 0.6 to 1.2 V, depending on the layer, so only the mean of many is a prediction. A state's shares are as the DFT code divides it among the atoms, and another division would give other shares.", "zero_of_the_shifts": "The blank only adds HfO₂ to HfO₂, which should shift nothing, yet its vacuum step lies 0.26 ± 0.05 V from that of the stack with no layer, for an unknown cause. So the zero of these shifts is unsure by about that much, and those from the blank were mostly more negative than the measured ones. This layer's mean shift is negative from the blank and positive from the stack with no layer, so the calculation doesn't show which way it moves a threshold.", "threshold_shift_of_all_cells_V": {"mean": -0.128, "standard_error": 0.061, "cells": 125, "mean_from_the_stack_with_no_layer": 0.131}, "r2SCAN": {"vacuum_step_hafnia_less_silica_eV": -2.038, "slab_gap_eV": 2.245, "highest_filled_state_shares": {"Si": 0.0, "O": 0.93, "Hf": 0.04, "Mo": 0.0, "Ti": 0.03}, "lowest_empty_state_shares": {"Si": 0.0, "O": 0.32, "Hf": 0.04, "Mo": 0.46, "Ti": 0.18}, "threshold_shift_V": 0.345, "largest_force_left_eV_per_angstrom": 0.098, "dopants": {"Mo": {"effective_coordination_number": 3.86, "oxygen_bond_angstrom": 1.816, "share_of_its_oxygens_on_Si": 0.0, "share_of_its_oxygens_on_Hf": 0.78}, "Ti": {"effective_coordination_number": 4.63, "oxygen_bond_angstrom": 1.9, "share_of_its_oxygens_on_Si": 0.33, "share_of_its_oxygens_on_Hf": 0.78}}, "Si_O_Si_bridges": 42, "oxygens_on_one_Si": 12, "O_O_bonds": 0}, "structure_from_the_learned_potentials": {"cell_angstrom": [10.5, 10.5, 30.0], "elements": "Si O O O O O Si O O O O O Si Si O Si O O O Si O O O Si O Si Si Si O O Si Si O Si Si Si O O O Si Si O Si O O Si O O O O O Si O Si O O O O Si O Si O Si O O O O O O O O O O O O O O O Hf Hf O O O O O Hf Hf Hf Hf O O O O O O O Hf O Hf Hf O Hf O Hf Hf O O O O O Hf O O O O O O Hf O O O Hf O O Hf Hf O Hf O O Hf O Hf Hf O Hf O O O O O O Hf Hf O O O O Mo O Ti Mo Ti O O O O O O O O Ti Ti O Ti O O O O Ti", "tags": "11011111001111111000010010000111011000100000100000101010101000101110011111122212122121211121221121222221222111211212211212111112221221221112221111111111111111111111111111", "positions_angstrom": [[2.379, 10.409, 13.874], [1.81, 4.945, 13.393], [5.498, 1.942, 8.045], [5.48, 6.464, 10.614], [10.166, 2.812, 12.991], [3.445, 7.917, 10.267], [2.476, 6.72, 9.711], [1.124, 3.404, 15.683], [8.62, 5.064, 6.945], [3.021, 6.167, 8.251], [4.911, 1.064, 12.227], [9.573, 4.413, 11.068], [5.008, 8.013, 10.682], [9.597, 2.84, 11.508], [4.34, 5.217, 12.538], [8.577, 6.992, 13.456], [7.15, 5.024, 11.812], [2.45, 4.68, 6.042], [6.457, 4.384, 8.274], [3.416, 8.642, 6.506], [3.221, 0.674, 7.685], [8.232, 5.938, 9.475], [1.993, 8.897, 7.302], [6.089, 3.212, 7.223], [5.163, 8.253, 16.008], [8.752, 9.887, 7.567], [2.376, 6.126, 6.736], [6.188, 8.374, 8.057], [5.011, 3.895, 6.219], [3.649, 1.385, 10.082], [2.821, 4.696, 12.172], [5.165, 10.092, 13.102], [9.232, 0.253, 6.268], [8.488, 5.603, 11.03], [1.698, 1.967, 16.181], [0.744, 7.982, 7.829], [3.233, 3.182, 8.038], [9.786, 8.64, 7.74], [1.061, 7.465, 9.358], [7.53, 5.58, 8.061], [8.826, 3.444, 6.846], [0.48, 1.343, 7.885], [0.002, 1.269, 6.326], [3.533, 9.895, 5.476], [2.38, 5.513, 10.803], [3.462, 3.5, 6.438], [7.404, 2.807, 6.375], [4.726, 8.61, 7.439], [8.807, 0.345, 8.886], [3.287, 2.171, 5.532], [5.388, 3.601, 10.841], [3.953, 1.818, 8.587], [2.359, 0.516, 12.332], [2.821, 0.724, 6.079], [2.902, 3.078, 11.927], [9.991, 2.781, 5.918], [8.098, 2.176, 11.322], [9.069, 2.975, 8.388], [5.561, 5.105, 11.47], [6.768, 6.92, 7.639], [9.789, 1.638, 8.945], [0.836, 6.633, 6.898], [3.36, 1.576, 11.649], [7.237, 9.408, 7.393], [5.191, 8.891, 12.023], [10.424, 1.97, 10.395], [2.155, 1.144, 14.881], [3.229, 7.18, 5.825], [1.272, 0.677, 5.564], [8.902, 6.956, 11.839], [3.072, 6.766, 15.168], [6.011, 8.711, 9.62], [3.652, 5.419, 20.831], [9.397, 5.38, 20.793], [7.857, 1.314, 17.053], [10.096, 5.346, 24.475], [2.038, 5.352, 24.514], [7.606, 3.604, 22.706], [7.585, 1.852, 18.942], [0.89, 0.096, 24.095], [6.508, 10.352, 13.963], [10.133, 3.595, 22.518], [2.04, 8.845, 24.514], [2.658, 5.282, 17.288], [4.84, 5.358, 24.456], [10.104, 0.078, 20.465], [3.471, 8.85, 22.98], [10.104, 3.512, 20.301], [10.029, 4.142, 14.504], [8.747, 5.492, 13.928], [4.842, 1.857, 24.458], [0.854, 9.078, 20.034], [10.132, 7.098, 22.518], [4.881, 7.102, 22.498], [2.894, 2.192, 17.284], [8.943, 0.016, 18.864], [8.724, 5.353, 23.002], [8.972, 3.266, 18.795], [8.723, 1.853, 23.002], [0.891, 7.098, 24.097], [7.609, 7.105, 22.707], [6.131, 0.106, 24.09], [4.84, 8.855, 24.454], [9.493, 0.036, 16.88], [0.892, 3.597, 24.097], [2.352, 0.098, 22.696], [4.88, 3.601, 22.502], [1.381, 6.732, 19.499], [7.124, 7.681, 13.776], [3.783, 3.631, 18.978], [6.133, 3.604, 24.089], [5.611, 2.146, 16.024], [8.72, 7.602, 18.916], [7.28, 5.355, 24.519], [0.974, 1.561, 20.024], [2.355, 3.601, 22.7], [10.096, 8.854, 24.474], [7.316, 1.778, 15.151], [3.702, 3.896, 15.202], [2.042, 1.847, 24.514], [9.412, 8.046, 14.418], [6.133, 7.105, 24.087], [6.172, 3.276, 18.506], [0.509, 5.896, 15.448], [2.535, 8.613, 19.101], [4.626, 3.491, 16.969], [1.417, 9.181, 14.155], [3.472, 1.85, 22.982], [7.283, 1.857, 24.524], [7.605, 0.107, 22.708], [5.244, 3.61, 20.349], [7.28, 8.856, 24.52], [3.471, 5.352, 22.982], [5.015, 10.491, 20.338], [2.352, 7.1, 22.695], [8.723, 8.856, 23.001], [8.937, 1.813, 20.888], [3.331, 0.116, 19.045], [6.344, 10.348, 18.794], [4.879, 0.103, 22.501], [10.1, 1.847, 24.471], [10.131, 0.094, 22.515], [10.093, 7.246, 20.38], [0.953, 7.844, 15.565], [1.382, 3.95, 19.479], [3.917, 9.919, 14.072], [6.264, 7.339, 18.085], [8.752, 0.128, 14.954], [7.247, 8.593, 18.607], [8.67, 3.155, 15.393], [5.1, 6.885, 20.497], [4.166, 7.044, 16.649], [2.59, 1.954, 19.273], [0.565, 1.192, 17.002], [10.454, 8.811, 16.902], [6.155, 5.486, 20.432], [3.673, 1.899, 20.804], [5.144, 5.542, 16.664], [6.572, 2.84, 13.507], [6.185, 8.511, 20.353], [7.716, 9.058, 16.768], [6.41, 2.45, 11.876], [2.55, 5.296, 19.103], [2.518, 8.205, 17.107], [2.321, 4.956, 15.282], [9.005, 8.886, 21.003], [3.964, 7.041, 18.826], [6.175, 1.756, 20.546], [3.699, 8.786, 20.831], [7.728, 9.045, 14.883]]}, "structure_after_r2SCAN": {"cell_angstrom": [10.5, 10.5, 30.0], "elements": "Si O O O O O Si O O O O O Si Si O Si O O O Si O O O Si O Si Si Si O O Si Si O Si Si Si O O O Si Si O Si O O Si O O O O O Si O Si O O O O Si O Si O Si O O O O O O O O O O O O O O O Hf Hf O O O O O Hf Hf Hf Hf O O O O O O O Hf O Hf Hf O Hf O Hf Hf O O O O O Hf O O O O O O Hf O O O Hf O O Hf Hf O Hf O O Hf O Hf Hf O Hf O O O O O O Hf Hf O O O O Mo O Ti Mo Ti O O O O O O O O Ti Ti O Ti O O O O Ti", "tags": "11011111001111111000010010000111011000100000100000101010101000101110011111122212122121211121221121222221222111211212211212111112221221221112221111111111111111111111111111", "positions_angstrom": [[2.48, 10.371, 13.898], [1.874, 4.904, 13.405], [5.498, 1.942, 8.045], [5.505, 6.456, 10.614], [10.207, 2.803, 12.997], [3.46, 7.908, 10.274], [2.484, 6.717, 9.711], [1.172, 3.339, 15.708], [8.62, 5.064, 6.945], [3.021, 6.167, 8.251], [4.972, 1.033, 12.208], [9.614, 4.394, 11.054], [5.024, 8.001, 10.68], [9.643, 2.829, 11.508], [4.394, 5.204, 12.547], [8.706, 6.978, 13.415], [7.208, 5.072, 11.835], [2.45, 4.68, 6.042], [6.457, 4.384, 8.274], [3.416, 8.642, 6.506], [3.221, 0.674, 7.685], [8.25, 5.928, 9.47], [1.993, 8.897, 7.302], [6.089, 3.212, 7.223], [5.196, 8.181, 16.013], [8.752, 9.887, 7.567], [2.376, 6.126, 6.736], [6.188, 8.374, 8.057], [5.011, 3.895, 6.219], [3.671, 1.373, 10.085], [2.881, 4.682, 12.166], [5.248, 10.08, 13.09], [9.232, 0.253, 6.268], [8.545, 5.597, 11.015], [1.746, 1.906, 16.213], [0.744, 7.982, 7.829], [3.233, 3.182, 8.038], [9.786, 8.64, 7.74], [1.069, 7.459, 9.36], [7.53, 5.58, 8.061], [8.826, 3.444, 6.846], [0.48, 1.343, 7.885], [0.002, 1.269, 6.326], [3.533, 9.895, 5.476], [2.416, 5.506, 10.813], [3.462, 3.5, 6.438], [7.404, 2.807, 6.375], [4.726, 8.61, 7.439], [8.807, 0.345, 8.886], [3.287, 2.171, 5.532], [5.472, 3.607, 10.857], [3.953, 1.818, 8.587], [2.435, 0.494, 12.368], [2.821, 0.724, 6.079], [2.977, 3.061, 11.933], [9.991, 2.781, 5.918], [8.146, 2.161, 11.331], [9.069, 2.975, 8.388], [5.622, 5.11, 11.482], [6.768, 6.92, 7.639], [9.789, 1.638, 8.945], [0.836, 6.633, 6.898], [3.414, 1.553, 11.655], [7.237, 9.408, 7.393], [5.221, 8.863, 12.035], [10.454, 1.958, 10.389], [2.179, 1.072, 14.918], [3.229, 7.18, 5.825], [1.272, 0.677, 5.564], [9.025, 6.941, 11.806], [3.156, 6.658, 15.206], [6.018, 8.712, 9.622], [3.792, 5.274, 20.849], [9.511, 5.241, 20.81], [7.937, 1.228, 17.041], [10.245, 5.207, 24.492], [2.188, 5.213, 24.531], [7.756, 3.465, 22.723], [7.681, 1.759, 18.93], [1.04, -0.043, 24.112], [6.622, 10.334, 13.908], [10.283, 3.456, 22.535], [2.19, 8.706, 24.532], [2.753, 5.175, 17.329], [4.99, 5.219, 24.473], [10.181, -0.057, 20.468], [3.621, 8.712, 22.997], [10.219, 3.374, 20.313], [10.078, 4.102, 14.534], [8.868, 5.485, 13.908], [4.992, 1.718, 24.475], [0.928, 8.955, 19.995], [10.282, 6.959, 22.535], [5.031, 6.964, 22.515], [2.962, 2.098, 17.298], [9.006, -0.113, 18.868], [8.873, 5.214, 23.019], [9.094, 3.138, 18.803], [8.873, 1.715, 23.019], [1.041, 6.959, 24.114], [7.758, 6.966, 22.724], [6.281, -0.033, 24.107], [4.99, 8.716, 24.471], [9.579, -0.045, 16.89], [1.042, 3.458, 24.114], [2.502, -0.041, 22.714], [5.03, 3.462, 22.519], [1.501, 6.604, 19.565], [7.256, 7.676, 13.724], [3.893, 3.506, 18.997], [6.283, 3.466, 24.106], [5.696, 2.078, 16.026], [8.799, 7.494, 18.913], [7.43, 5.216, 24.536], [1.077, 1.414, 20.046], [2.505, 3.462, 22.717], [10.246, 8.715, 24.491], [7.395, 1.734, 15.143], [3.744, 3.79, 15.227], [2.192, 1.708, 24.531], [9.548, 8.028, 14.376], [6.283, 6.966, 24.104], [6.276, 3.184, 18.523], [0.595, 5.833, 15.489], [2.634, 8.48, 19.139], [4.701, 3.401, 16.977], [1.577, 9.095, 14.173], [3.622, 1.711, 23.0], [7.433, 1.718, 24.541], [7.755, -0.032, 22.725], [5.353, 3.495, 20.364], [7.43, 8.718, 24.537], [3.621, 5.214, 22.999], [5.128, 10.374, 20.332], [2.502, 6.962, 22.712], [8.873, 8.717, 23.018], [9.05, 1.685, 20.904], [3.429, -0.002, 19.07], [6.404, 10.22, 18.75], [5.029, -0.035, 22.518], [10.25, 1.708, 24.488], [10.281, -0.045, 22.532], [10.182, 7.11, 20.373], [1.072, 7.777, 15.579], [1.502, 3.799, 19.506], [4.037, 9.956, 14.112], [6.356, 7.243, 18.015], [8.879, 0.095, 14.942], [7.338, 8.492, 18.553], [8.689, 3.153, 15.413], [5.226, 6.769, 20.515], [4.27, 6.939, 16.684], [2.685, 1.827, 19.294], [0.615, 1.144, 17.051], [10.555, 8.747, 16.892], [6.28, 5.368, 20.433], [3.786, 1.777, 20.824], [5.239, 5.432, 16.634], [6.631, 2.81, 13.506], [6.309, 8.38, 20.323], [7.813, 8.966, 16.717], [6.458, 2.416, 11.874], [2.667, 5.161, 19.133], [2.608, 8.092, 17.155], [2.378, 4.883, 15.276], [9.123, 8.748, 21.022], [4.078, 6.908, 18.849], [6.285, 1.623, 20.544], [3.823, 8.653, 20.847], [7.868, 9.024, 14.829]]}, "run_times": ["melt and quench of 2 cells with the learned potential PET-MAD, 64 runs (170 atoms): 2,052 to 5,872 s each on 4 vCPUs (AMD EPYC, Intel Xeon).", "r²SCAN relaxation, 127 runs (170 atoms): 117 to 719 s each on 16 vCPUs (AMD EPYC, Intel Xeon).", "HSE06 single point, 4 runs (170 atoms): 478 to 1,026 s each on 16 vCPUs (AMD EPYC, Intel Xeon)."]}